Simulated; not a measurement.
{"formula": "PaSeSBr", "space_group": "P3m1", "property": "relaxed structure and formation energy", "method": {"name": "r²SCAN+rVV10", "program": "dft", "known_error": "On compounds of Pa to Cm in our tests, with or without rVV10, it missed over 50 measured formation enthalpies by 0.07 to 0.08 eV per atom and 147 volumes by 2.2% on average. Its competing phases and elements may have used any of our builds. Put on one zero, their energies agreed within 0.13 meV per atom in nine of ten, but about one magnetic run in fifty ended in another state."}, "notes": ["The values with spin–orbit coupling rest on a further run, with no atom moved. All the others leave it out. With Pa to Cm we haven't tested the coupling's effect on the formation energy against measurement, and it can differ much between functionals and between programs.", "The hull is built from a list of measured and predicted phases of these elements, in the same method. Most of those were relaxed by a learned potential and then loosely by DFT, which in a few left the potential's cell as it was.", "In our tests the cohesive energies of Th to Cm missed by up to 1 eV per atom.", "Our list of phases has no other structure of this formula, so none was compared.", "Few compounds of Pa have been made, so a missing competing phase is likelier than usual.", "Protactinium has no stable isotope, so this crystal is radioactive.", "The gap in r²SCAN+rVV10 is typically 20 to 30% too narrow, by our tests.", "With spin–orbit coupling a gap in r²SCAN+rVV10 is usually too narrow, so it needn't be nearer the real one than the gap without."], "structure": {"cell": {"a": 4.428, "c": 6.871}, "sites": [["Pa", "1a", 0, 0, 0], ["Se", "1b", "1/3", "2/3", 0.2014], ["S", "1c", "2/3", "1/3", 0.8991], ["Br", "1a", 0, 0, 0.5997]], "relaxed_in": "r²SCAN+rVV10", "before_relaxation": {"source": "a calculated one from the Alexandria database", "space_group": "P3m1", "cell": {"a": 4.458, "c": 7.49}, "sites": [["Pa", "1a", 0, 0, 0], ["Se", "1b", "1/3", "2/3", 0.1893], ["S", "1c", "2/3", "1/3", 0.9122], ["Br", "1a", 0, 0, 0.635]]}}, "values": {"formation_energy_eV_per_atom": -1.517, "energy_above_hull_meV_per_atom": 104, "cohesive_energy_eV_per_atom": 5.05, "band_gap_eV": 1.43, "gap_is_direct": false, "least_direct_gap_eV": 1.48, "density_g_per_cm3": 6.01, "volume_Å3_per_atom": 29.16, "magnetic_order": "none", "formation_energy_with_spin_orbit_eV_per_atom": -1.53, "band_gap_with_spin_orbit_eV": 1.21, "least_direct_gap_with_spin_orbit_eV": 1.29, "dimensions_of_bonding": 2, "is_polar": true, "nearest_neighbours_Å": {"Pa–S": 2.65, "Pa–Br": 2.75, "Pa–Se": 2.91}, "neighbours": {"Pa": "3 S at 2.65 Å, 1 Br at 2.75 Å and 3 Se at 2.91 Å", "Se": "3 Pa at 2.91 Å", "S": "3 Pa at 2.65 Å", "Br": "1 Pa at 2.75 Å"}, "lowest_mixture_of_other_formulas": [{"formula": "PaSe2Br", "space_group": "P2_1/m", "share_of_atoms": 0.5, "formation_energy_eV_per_atom": -1.53, "structure_is_from": "our own calculations"}, {"formula": "Pa2S5", "space_group": "C2/c", "share_of_atoms": 0.35, "formation_energy_eV_per_atom": -1.776, "structure_is_from": "Alexandria"}, {"formula": "PaBr5", "space_group": "P2_1/c", "share_of_atoms": 0.15, "formation_energy_eV_per_atom": -1.562, "structure_is_from": "the Materials Project"}], "energy_above_that_mixture_meV_per_atom": 104}, "notes_on_the_results": {"notes": ["DFT reaches this structure both by itself and after a learned potential has taken the relaxation's first steps. No distortion of lower symmetry was looked for, except any that an order of spins or orbitals brings, so the crystal may be unstable against one.", "Through its 3 Se, 3 S and 1 Br, Pa shares edges with 6 Pa.", "The strongest bonds, judged by their lengths, form layers, and the shortest contact between those is Se–Br at 3.74 Å.", "The formation energy is relative to tetragonal Pa, trigonal Se, orthorhombic S₈ and solid Br₂.", "No moments survive from a start with parallel spins.", "The band gap is indirect, from a point near k = (0.38, 0, 0.39) to a point near k = (0.44, 0.11, 0.5). At their nearest, the two edges' k-points lie 0.27 Å⁻¹ apart. The least direct gap lies at L. Here k is in the reciprocal axes of the conventional cell."]}, "run_times": {"relaxation_and_ground_state": ["The learned potential PET-MAD, first guess at the structure, which DFT may not use (4 atoms): 13 s on 4 vCPUs (Intel Xeon).", "r²SCAN+rVV10 single point, 3 runs (4 atoms): from 8 s (75 k-points, spin-polarised) to 9 s (100 k-points, spin-polarised) on 4 vCPUs (Intel Xeon), summing to 25 s.", "r²SCAN+rVV10 relaxation, 4 runs (4 atoms): from 7 s (75 k-points, 2 steps) to 15 s (100 k-points, 8 steps) on 4 vCPUs (Intel Xeon), summing to 46 s.", "r²SCAN+rVV10 single point with band energies, 3 runs (4 atoms, 100 k-points): from 7 s (bands at 31 k-points) to 11 s (bands at 69 k-points) on 4 vCPUs (Intel Xeon), summing to 27 s.", "r²SCAN+rVV10+SOC single point with band energies (4 atoms, 75 k-points, bands at 11 k-points): 14 s on 4 vCPUs (Intel Xeon).", "r²SCAN+rVV10+SOC single point with band energies (4 atoms, 75 k-points, with a search for the band edges over many further k-points): 6 s on 16 vCPUs (Intel Xeon).", "Together these used 9.9 vCPU-minutes."]}}